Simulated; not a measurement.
{"formula": "CsTb2Ag3Te5", "space_group": "Cmcm", "property": "Bader charges", "method": {"name": "r²SCAN+rVV10, with Bader's analysis of the density", "program": "our DFT code", "known_error": "In our tests on ten compounds of lanthanides with 4f in the core, our DFT code's charge on the lanthanide was 0.03 to 0.08 e higher than VASP's, and no other element's differed by more."}, "notes": ["Sites are numbered by element in the order of the structure's list, and are given only where an element's atoms differ by 0.05 e or more.", "A Bader charge is not an oxidation state: in a salt it's usually smaller, and in an alloy it also counts how the atoms share the space.", "Our own script averages the atoms' charges, and gives any maximum of the density on a bond between two like atoms of a non-metal or metalloid to those atoms.", "The values leave out spin–orbit coupling.", "The remaining notes are on the crystal's structure and ground state.", "Tb is calculated as trivalent, with its 4f electrons held in the core, so their moment and levels are left out. Its PAW file is pslibrary's, regenerated with an added f projector that was set by agreement with VASP.", "r²SCAN+rVV10 puts Cu's and Ag's filled d levels too high, so such a compound's gap is typically 0.6 to 1.1 eV too narrow, and can close.", "With spin–orbit coupling a gap in r²SCAN+rVV10 is usually too narrow, so it needn't be nearer the real one than the gap without.", "The ground state's values with spin–orbit coupling are our DFT code's without it, plus the changes that VASP finds in r²SCAN, since our DFT code can't add it with our PAW files that hold 4f electrons in the core."], "caution": "The crystal's structure or ground state is in some doubt; see the notes after the results.", "structure": {"cell": {"a": 4.534, "b": 16.192, "c": 18.521}, "sites": [["Cs", "4c", 0, 0.0571, 0.25], ["Ag", "4c", 0, 0.3406, 0.25], ["Ag", "8f", 0, 0.4171, 0.5324], ["Tb", "8f", 0, 0.1921, 0.5941], ["Te", "4c", 0, 0.7436, 0.25], ["Te", "8f", 0, 0.1759, 0.0719], ["Te", "8f", 0, 0.4366, 0.1196]], "relaxed_in": "r²SCAN+rVV10", "starting_structure": "a measured one from the Crystallography Open Database"}, "values": {"mean_charges_e": {"Cs": 0.77, "Ag": 0.12, "Tb": 1.77, "Te": -0.93}, "charges_of_unlike_sites_e": {"Ag1": 0.06, "Ag2": 0.14, "Te1": -0.88, "Te2": -1.0, "Te3": -0.89}, "mean_basin_volumes_Å3": {"Cs": 36.7, "Ag": 22.9, "Tb": 18.3, "Te": 39.6}}, "ground_state": {"method": "r²SCAN+rVV10", "program": "our DFT code", "energy_above_hull_meV_per_atom": 0, "magnetic_order_without_4f_moments": "none"}, "notes_on_the_results": {"notes": ["The remaining notes are on the crystal's structure and ground state.", "The ground state's band edges weren't searched for again with spin–orbit coupling, so its gap with that may be too wide."]}, "run_times": {"this_property": ["Our DFT code, r²SCAN+rVV10 single point with Bader charges (22 atoms, 54 k-points): 36 s on 16 vCPUs (AMD EPYC)."]}}